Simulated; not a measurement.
{"formula": "BiSbO4", "space_group": "C2/c", "property": "point defect", "of": {"defect": "interstitial H"}, "method": {"name": "r²SCAN supercell at one k-point, searched from several starting structures in PBEsol, corrected for its size, and set against HSE06's band edges", "program": "VASP 6.6.1, with our DFT code for the band edges and the permittivity, and pydefect 0.10.1 for the correction", "known_error": "This sort of defect wasn't checked systematically, but donors' levels deeper than 0.1 eV were 0.4 eV from measured ones on average, and anion vacancies' 0.6 eV; formation energies were 0.5 eV off for Schottky and Frenkel pairs, nearly all in halides, and a like calculation of neutral oxygen vacancies was 0.8 eV off."}, "notes": ["Charges from +1 to −1 were calculated, in a supercell of 60 atoms whose images lie 9.5 Å apart. There, at one mean-value k-point, away from Γ, VASP relaxed twelve defect structures with PBEsol, and then, with r²SCAN, the best at each charge that the defect held. A relaxation stops, often at its first step in the second functional, once it is predicted to gain under 4 meV more in the first or 8 meV in the second, and that gain is counted. One that runs out of steps may have up to 50 meV left. The size correction (after Kumagai and Oba) uses a static permittivity of 15 to 25 by axis.", "Only its likeliest places were calculated, so a lower one may have been missed. Only the nearest neighbours are listed, so longer bonds may be left out. In such a compound of Bi, HSE06's gap may be too wide as well as too narrow, and the levels' depths err with it. The edges' error also passes into the formation energies of charged states, and of those with a shallow or localised carrier.", "The remaining notes are on the crystal's structure and ground state.", "With spin–orbit coupling a gap in r²SCAN is usually too narrow, so it needn't be nearer the real one than the gap without."], "caution": "Some of these results are doubtful; see the notes after them.", "structure": {"cell": {"a": 12.056, "b": 4.917, "c": 5.507, "beta": 104.96}, "sites": [["Bi", "4e", 0, 0.2379, 0.25], ["Sb", "4c", 0.25, 0.25, 0], ["O", "8f", 0.0963, 0.0921, 0.9614], ["O", "8f", 0.1879, 0.4599, 0.6828]], "relaxed_in": "r²SCAN", "starting_structure": "a measured one from the Crystallography Open Database"}, "values": {"host_band_gap_eV": 4.29, "stable_charges": null, "transition_levels": [{"charges": "+1/0", "above_valence_band_eV": null, "below_conduction_band_eV": null}, {"charges": "0/-1", "above_valence_band_eV": null, "below_conduction_band_eV": null}], "formation_energy_with_fermi_level_at_valence_band_top_eV": {"+1": -2.18, "0": null, "-1": 6.01}, "formation_energy_with_fermi_level_in_mid_gap_eV": -0.03, "growth_for_these_energies": {"favours_the_defect": "most", "chemical_potentials_from_elements_at_0_K_eV": {"H": -0.71}, "in_equilibrium_with": ["H₂ gas at 1000 K and 1 bar"]}, "unpaired_electrons": {"+1": 0, "0": 1, "-1": 0}}, "ground_state": {"method": "r²SCAN", "program": "our DFT code", "energy_above_hull_meV_per_atom": 0, "magnetic_order": "none"}, "notes_on_the_results": {"notes": ["Aligned by the mean electrostatic potential, HSE06's valence-band top lies 0.77 eV below r²SCAN's, and its conduction-band bottom 0.23 eV above r²SCAN's, whose gap is 3.29 eV with the supercell's settings. These values leave out spin–orbit coupling, which narrows the ground state's gap by 0.19 eV. Unless it is said below, a deep level stays put while those edges move, so its depth changes by that edge's shift.", "The charges' crossing (+1/−1) lies 4.09 eV above the valence-band top.", "At a charge of +1, it has 1 O at 1.02 Å. At a charge of −1, it has 2 O at 1.14 to 1.29 Å. At a charge of 0 the defect has the localised electron. 30% of its orbital is on one Sb, with 46% in all on six O nearby. The Sb's 6 bonds to O, of 1.96 to 2.12 Å, lengthen by between 0.05 and 0.19 Å.", "The following capture's numbers are only for information, and aren't settled, since the energy of one of its two charges isn't. At a charge of 0 the defect can capture a hole from the valence-band top, which frees 3.92 eV. The atoms then move, by 2.6 amu^½ Å in mass-weighted distance, and give 1.10 eV to phonons, so the emission peaks at 2.81 eV. Of that relaxation, 0.29 eV is the correction for the cell's size, mostly for the ions' polarisation beyond it. The motion and its forces are only those within the cell. By the forces that set off that motion, the phonons' mean energy is 73 meV, and so the Huang–Rhys factor is 15. That makes the band 0.67 eV wide at half its height in the cold, and 0.71 eV at 300 K. The two states' parabolas cross 1.8 eV up, which is the classical barrier to capture without light. Any error in HSE06's gap passes into these energies.", "In r²SCAN the lowest state at a charge of −1 came from the proton's own structure, and lies 0.18 eV below the best from the other starting structures.", "At a charge of 0 the electron is loosely trapped. In our tests such ones came out up to 1.1 eV deeper than in HSE06, so that charge's energy and levels aren't settled.", "These numbers aren't settled, and are only for information. The charges that came out stable are +1, 0 and −1. With the Fermi level at the valence-band top, the formation energy came out at 1.74 eV at a charge of 0. A localised carrier's energy is from an orbital of the distorted cell without it, and moves with its band edge from r²SCAN to HSE06. Counted from the valence-band top, the runs put the level (+1/0) at 3.92 eV and the level (0/−1) at 4.27 eV.", "H₂ is taken as no richer than at 1000 K and 1 bar, and all else is at 0 K. Steam and hydrogen's other gaseous compounds are counted only as solids at 0 K, so in a crystal that hydrogen reduces easily the true formation energy is higher. With the Fermi level less than 2.18 eV above the valence-band top its energy is below zero, so it would form until it had pushed the Fermi level back.", "The remaining notes are on the crystal's structure and ground state.", "Without spin–orbit coupling, a wide gap in r²SCAN of an oxide of Bi is typically within about 10% of the measured edge of absorption."]}, "run_times": {"this_property": ["Our DFT code, r²SCAN single point (12 atoms, 60 k-points): 7 s on 4 vCPUs (AMD EPYC).", "Our DFT code, HSE06 single point with band energies (12 atoms, 48 k-points, bands at 1 k-point): 37 s on 16 vCPUs (AMD EPYC).", "Our DFT code, r²SCAN single point with band energies (12 atoms, 120 k-points, bands at 4 k-points): 11 s on 4 vCPUs (AMD EPYC).", "Our DFT code, r²SCAN DFPT Γ-point phonons, permittivity and Born charges with their ground state (12 atoms, 60 k-points, further k-points of its own for the field's response): 15 s on 16 vCPUs (AMD EPYC).", "pydefect, finite-size charge corrections, 20 runs: 2 to 3 s each on 4 vCPUs (AMD EPYC), summing to 47 s.", "Its runs, timed or not, include those on the perfect crystal, and any on an element, but not those behind its hull of competing phases."]}}